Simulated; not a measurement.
{"material": "amorphous SiO₂/largely crystalline HfO₂ with an oxide layer of 75% La and 25% Nb", "family": "dipole layers between amorphous silica and largely crystalline hafnia", "design": {"dopant": "Nb", "codopant": "La", "share": 75}, "added_cations_1e14_per_cm2": {"La": 5.44, "Nb": 1.81}, "method": "Learned potentials made this structure. NEP89 quenched the two films, and PET-MAD relaxed them, and then, with every mass set to 25 u, melted the middle of the stack at 5000 K, held it at 3200 K for 4.5 ps, cooled it to 1400 K in 9 ps and then to 100 K, and relaxed it. r²SCAN at 500 eV (PAW, Γ point, dipole correction) then relaxed it for up to 12 steps, towards 0.12 eV/Å. Atoms tagged 0 stayed where the potentials put them, and those tagged 2 moved as one body. The undoped stacks' and crystalline oxides' values were calculated beforehand in the DFT code, with the same PAW files. A threshold shift is the vacuum step of a blank, which is the same stack with a layer of HfO₂, less this stack's.", "check_against_measurements": "This method missed its check: for six elements, differences between mean shifts were 0.32 V off, where 0.25 was allowed and predicting no change gives 0.44. That supports a large change's direction, and not its size. The other quantities are unchecked. No measured shift was compared for Nb.", "limits": "There is no silicon channel, gate metal or fixed charge, and the layer was put at the interface by hand. The potentials have no explicit long-range electrostatics. PET-MAD's energies favour large dipoles more than r²SCAN's do, so it probably exaggerates differences between layers. The slab's free faces can set its gap. The melt's height is fixed by an assumed volume for each oxide, which the added thickness mostly repeats.", "note": "This is one small glass. Its step scatters from glass to glass by 0.6 to 1.2 V, depending on the layer, so only the mean of many is a prediction. A state's shares are as the DFT code divides it among the atoms, and another division would give other shares.", "zero_of_the_shifts": "The blank only adds HfO₂ to HfO₂, which should shift nothing, yet its vacuum step lies 0.26 ± 0.05 V from that of the stack with no layer, for an unknown cause. So the zero of these shifts is unsure by about that much, and those from the blank were mostly more negative than the measured ones.", "threshold_shift_of_all_cells_V": {"mean": -0.548, "standard_error": 0.065, "cells": 128, "mean_from_the_stack_with_no_layer": -0.283}, "r2SCAN": {"vacuum_step_hafnia_less_silica_eV": -0.421, "slab_gap_eV": 3.669, "highest_filled_state_shares": {"O": 0.95, "Si": 0.0, "Hf": 0.05, "La": 0.0, "Nb": 0.0}, "lowest_empty_state_shares": {"O": 0.33, "Si": 0.0, "Hf": 0.14, "La": 0.02, "Nb": 0.52}, "threshold_shift_V": -0.633, "largest_force_left_eV_per_angstrom": 0.106, "dopants": {"La": {"effective_coordination_number": 5.03, "oxygen_bond_angstrom": 2.417, "share_of_its_oxygens_on_Si": 0.33, "share_of_its_oxygens_on_Hf": 0.7}, "Nb": {"effective_coordination_number": 4.85, "oxygen_bond_angstrom": 1.94, "share_of_its_oxygens_on_Si": 0.0, "share_of_its_oxygens_on_Hf": 0.91}}, "Si_O_Si_bridges": 44, "oxygens_on_one_Si": 8, "O_O_bonds": 0}, "structure_from_the_learned_potentials": {"cell_angstrom": [10.5, 10.5, 30.0], "elements": "O Si O O O Si Si Si Si O O Si O O Si O O Si O O O Si O O O O O Si Si Si O O O O O Si O Si O Si O O O Si Si O O O Si Si O O Si O Si O O O O O O Si O O Si O O O O O O Si Hf O O Hf O Hf O Hf O O Hf O Hf O O O O O Hf Hf Hf O O Hf O O O Hf O Hf O Hf O O O O Hf Hf Hf Hf O Hf O O O Hf O O O O O Hf O Hf O O O O Hf O O O O Hf O O O O O Hf O O O La O O O O O La La O O La O O Nb La Nb O La O O O", "tags": "0001011010000111101011011110001101000101110000011001111010000110010101112222112111222211111122212211222211112211122221122121221111122111212222111111111111111111111111", "positions_angstrom": [[9.705, 2.914, 5.494], [5.353, 4.503, 6.904], [2.316, 9.972, 6.018], [5.338, 2.188, 12.549], [0.91, 6.389, 7.834], [9.578, 5.882, 13.136], [5.266, 9.213, 11.419], [0.956, 6.766, 6.235], [1.266, 7.668, 13.673], [6.154, 0.969, 8.1], [7.594, 1.298, 5.932], [10.492, 2.656, 8.644], [0.578, 3.699, 7.548], [8.307, 8.61, 10.311], [4.132, 1.424, 11.797], [1.775, 7.435, 10.173], [2.324, 9.965, 10.332], [9.18, 1.547, 6.27], [5.66, 9.907, 10.018], [6.654, 5.392, 6.525], [10.005, 4.641, 12.112], [2.591, 8.508, 11.02], [1.204, 1.643, 9.022], [7.446, 3.655, 13.148], [8.154, 6.646, 12.837], [4.461, 10.346, 12.281], [5.941, 4.093, 11.018], [7.882, 5.614, 7.531], [3.874, 9.891, 6.555], [2.011, 6.292, 9.02], [0.18, 6.982, 12.706], [6.692, 6.378, 10.228], [5.508, 2.968, 6.387], [1.984, 6.562, 14.566], [10.183, 0.298, 5.921], [0.75, 9.684, 6.484], [4.953, 0.424, 5.852], [8.105, 7.097, 9.791], [9.308, 1.839, 7.869], [10.364, 4.897, 10.506], [10.348, 10.287, 10.518], [2.711, 1.669, 12.476], [0.666, 5.363, 5.412], [6.073, 1.426, 6.534], [3.725, 6.947, 6.717], [9.153, 5.271, 6.686], [5.13, 4.514, 8.526], [1.417, 5.044, 9.948], [5.899, 3.723, 12.642], [10.303, 4.247, 6.227], [4.221, 5.457, 6.26], [9.935, 3.415, 9.961], [1.062, 0.047, 9.467], [8.996, 9.239, 12.69], [6.309, 4.854, 9.673], [3.804, 10.355, 8.119], [8.152, 0.772, 11.394], [2.442, 7.147, 5.781], [4.506, 8.368, 6.48], [0.769, 9.697, 8.117], [0.193, 8.203, 6.018], [7.771, 8.2, 13.163], [6.408, 8.59, 12.381], [7.91, 7.113, 8.181], [4.909, 0.551, 9.069], [2.159, 8.573, 12.614], [7.689, 4.542, 8.752], [4.278, 1.579, 10.153], [3.37, 6.848, 8.314], [4.15, 8.087, 11.07], [9.435, 6.177, 10.128], [8.902, 9.894, 11.136], [0.904, 6.567, 24.15], [0.896, 2.564, 22.582], [0.904, 5.09, 22.766], [4.402, 1.313, 24.162], [5.9, 0.21, 17.22], [1.046, 5.412, 15.972], [2.653, 5.416, 24.582], [10.117, 4.145, 19.07], [7.84, 9.562, 19.394], [9.222, 4.28, 21.002], [6.151, 3.976, 23.056], [6.154, 0.164, 24.588], [0.9, 1.309, 24.162], [7.9, 10.343, 22.767], [9.433, 2.53, 17.007], [7.92, 7.413, 17.496], [10.114, 5.328, 17.372], [8.187, 0.908, 14.813], [3.615, 0.291, 17.417], [2.689, 4.844, 19.079], [7.902, 6.565, 24.152], [4.398, 7.813, 22.574], [0.902, 10.345, 22.76], [7.597, 1.543, 16.737], [2.65, 2.606, 24.536], [7.897, 2.566, 22.576], [7.339, 1.658, 18.729], [6.1, 0.062, 19.388], [6.154, 7.856, 24.53], [7.901, 1.314, 24.16], [4.403, 10.341, 22.773], [2.652, 3.974, 23.06], [5.868, 6.654, 20.253], [3.71, 9.444, 15.949], [4.157, 1.056, 19.32], [6.6, 3.128, 16.248], [6.152, 9.228, 23.058], [9.651, 9.23, 23.046], [7.866, 2.598, 20.418], [9.439, 9.863, 15.153], [9.775, 2.13, 19.869], [4.402, 6.56, 24.157], [2.646, 7.858, 24.527], [9.644, 2.61, 24.538], [7.898, 7.816, 22.567], [0.986, 7.592, 20.372], [2.884, 3.702, 20.866], [9.653, 5.421, 24.58], [4.401, 5.089, 22.767], [3.153, 1.689, 16.11], [9.652, 7.861, 24.517], [0.899, 2.059, 16.716], [4.398, 2.562, 22.577], [2.65, 9.227, 23.052], [5.76, 9.262, 20.979], [0.838, 5.531, 19.86], [10.207, 9.263, 20.814], [6.216, 1.434, 20.878], [7.681, 5.74, 20.581], [9.653, 0.166, 24.578], [6.152, 5.414, 24.58], [1.382, 3.59, 15.486], [1.649, 0.52, 17.947], [4.612, 2.759, 20.374], [2.647, 0.164, 24.581], [2.58, 9.009, 20.88], [7.901, 5.093, 22.765], [0.904, 7.815, 22.563], [6.149, 2.607, 24.531], [9.65, 3.978, 23.061], [6.306, 3.999, 20.942], [7.977, 4.463, 18.957], [9.077, 6.981, 19.979], [2.526, 0.161, 14.212], [9.086, 9.908, 17.041], [5.757, 6.002, 16.256], [4.407, 3.853, 18.706], [7.754, 8.482, 14.751], [4.68, 8.878, 18.696], [8.989, 2.198, 12.951], [5.751, 8.217, 16.447], [1.361, 3.312, 18.386], [2.678, 5.486, 17.137], [0.968, 0.641, 20.286], [9.696, 5.431, 14.669], [0.392, 0.879, 15.061], [9.026, 8.431, 18.584], [4.411, 4.134, 15.861], [4.502, 7.926, 20.356], [0.626, 8.791, 14.644], [7.899, 5.119, 16.49], [3.017, 6.714, 19.934], [0.458, 8.235, 18.55], [4.978, 4.523, 13.663]]}, "structure_after_r2SCAN": {"cell_angstrom": [10.5, 10.5, 30.0], "elements": "O Si O O O Si Si Si Si O O Si O O Si O O Si O O O Si O O O O O Si Si Si O O O O O Si O Si O Si O O O Si Si O O O Si Si O O Si O Si O O O O O O Si O O Si O O O O O O Si Hf O O Hf O Hf O Hf O O Hf O Hf O O O O O Hf Hf Hf O O Hf O O O Hf O Hf O Hf O O O O Hf Hf Hf Hf O Hf O O O Hf O O O O O Hf O Hf O O O O Hf O O O O Hf O O O O O Hf O O O La O O O O O La La O O La O O Nb La Nb O La O O O", "tags": "0001011010000111101011011110001101000101110000011001111010000110010101112222112111222211111122212211222211112211122221122121221111122111212222111111111111111111111111", "positions_angstrom": [[9.705, 2.914, 5.494], [5.353, 4.503, 6.904], [2.316, 9.972, 6.018], [5.442, 2.23, 12.536], [0.91, 6.389, 7.834], [9.546, 6.008, 12.992], [5.221, 9.261, 11.397], [0.956, 6.766, 6.235], [1.18, 7.811, 13.547], [6.154, 0.969, 8.1], [7.594, 1.298, 5.932], [10.492, 2.656, 8.644], [0.578, 3.699, 7.548], [8.3, 8.645, 10.248], [4.211, 1.53, 11.757], [1.759, 7.462, 10.137], [2.361, 10.004, 10.267], [9.18, 1.547, 6.27], [5.647, 9.898, 9.986], [6.654, 5.392, 6.525], [10.008, 4.716, 12.061], [2.576, 8.548, 10.964], [1.204, 1.643, 9.022], [7.462, 3.843, 13.115], [8.119, 6.746, 12.666], [4.45, 10.432, 12.232], [5.961, 4.078, 10.968], [7.882, 5.614, 7.531], [3.874, 9.891, 6.555], [2.011, 6.292, 9.02], [0.122, 7.125, 12.542], [6.691, 6.392, 10.208], [5.508, 2.968, 6.387], [1.913, 6.704, 14.406], [10.183, 0.298, 5.921], [0.75, 9.684, 6.484], [4.953, 0.424, 5.852], [8.105, 7.117, 9.783], [9.308, 1.839, 7.869], [10.373, 4.924, 10.465], [10.382, 10.278, 10.519], [2.778, 1.855, 12.353], [0.666, 5.363, 5.412], [6.073, 1.426, 6.534], [3.725, 6.947, 6.717], [9.153, 5.271, 6.686], [5.13, 4.514, 8.526], [1.434, 5.045, 9.938], [5.917, 3.806, 12.6], [10.303, 4.247, 6.227], [4.221, 5.457, 6.26], [9.934, 3.436, 9.945], [1.07, 0.058, 9.453], [8.922, 9.354, 12.603], [6.313, 4.87, 9.655], [3.804, 10.355, 8.119], [8.158, 0.857, 11.19], [2.442, 7.147, 5.781], [4.506, 8.368, 6.48], [0.769, 9.697, 8.117], [0.193, 8.203, 6.018], [7.741, 8.28, 13.077], [6.357, 8.647, 12.349], [7.91, 7.113, 8.181], [4.909, 0.551, 9.069], [2.104, 8.703, 12.523], [7.689, 4.542, 8.752], [4.343, 1.637, 10.114], [3.37, 6.848, 8.314], [4.125, 8.118, 11.062], [9.448, 6.198, 10.068], [8.88, 9.956, 11.038], [0.781, 6.798, 23.857], [0.772, 2.795, 22.289], [0.78, 5.321, 22.473], [4.279, 1.544, 23.869], [5.757, 0.432, 16.954], [0.948, 5.591, 15.802], [2.53, 5.647, 24.289], [10.019, 4.408, 18.838], [7.69, 9.752, 19.162], [9.102, 4.498, 20.732], [6.028, 4.207, 22.763], [6.031, 0.395, 24.295], [0.777, 1.54, 23.869], [7.777, 10.574, 22.475], [9.286, 2.737, 16.635], [7.802, 7.605, 17.352], [9.994, 5.58, 17.166], [8.022, 0.98, 14.602], [3.494, 0.471, 17.182], [2.59, 5.061, 18.848], [7.779, 6.796, 23.86], [4.275, 8.044, 22.281], [0.779, 10.576, 22.467], [7.429, 1.75, 16.466], [2.527, 2.837, 24.243], [7.774, 2.797, 22.283], [7.262, 1.836, 18.451], [5.987, 0.293, 19.122], [6.031, 8.087, 24.237], [7.778, 1.545, 23.867], [4.28, 10.572, 22.48], [2.529, 4.205, 22.767], [5.765, 6.905, 19.96], [3.585, 9.622, 15.712], [4.023, 1.279, 19.06], [6.446, 3.333, 16.011], [6.028, 9.458, 22.765], [9.528, 9.461, 22.753], [7.754, 2.834, 20.12], [9.352, 10.012, 15.003], [9.667, 2.363, 19.571], [4.279, 6.791, 23.864], [2.522, 8.089, 24.234], [9.521, 2.841, 24.245], [7.774, 8.046, 22.274], [0.898, 7.803, 20.099], [2.75, 3.889, 20.589], [9.53, 5.652, 24.287], [4.278, 5.32, 22.474], [3.042, 1.853, 15.859], [9.529, 8.092, 24.224], [0.755, 2.271, 16.462], [4.275, 2.793, 22.284], [2.527, 9.458, 22.759], [5.629, 9.507, 20.701], [0.76, 5.748, 19.627], [10.074, 9.497, 20.485], [6.106, 1.673, 20.589], [7.556, 5.97, 20.312], [9.53, 0.397, 24.285], [6.029, 5.645, 24.288], [1.325, 3.792, 15.267], [1.514, 0.745, 17.678], [4.497, 2.971, 20.101], [2.524, 0.395, 24.288], [2.475, 9.236, 20.596], [7.778, 5.324, 22.472], [0.781, 8.046, 22.27], [6.026, 2.838, 24.238], [9.527, 4.209, 22.768], [6.183, 4.236, 20.651], [7.874, 4.666, 18.694], [9.027, 7.159, 19.774], [2.417, 0.323, 14.035], [9.034, 10.095, 16.874], [5.644, 6.199, 16.02], [4.297, 4.059, 18.435], [7.744, 8.53, 14.663], [4.53, 9.114, 18.429], [8.925, 2.272, 12.84], [5.623, 8.384, 16.249], [1.231, 3.545, 18.098], [2.59, 5.711, 16.93], [0.862, 0.897, 20.008], [9.643, 5.632, 14.532], [0.237, 1.08, 14.76], [8.931, 8.642, 18.402], [4.247, 4.307, 15.686], [4.38, 8.161, 20.098], [0.518, 8.919, 14.51], [7.781, 5.313, 16.251], [2.93, 6.918, 19.683], [0.372, 8.42, 18.291], [4.914, 4.631, 13.497]]}, "run_times": ["melt and quench of 2 cells with the learned potential PET-MAD, 64 runs (166 atoms): 2,450 to 6,468 s each on 4 vCPUs (AMD EPYC, Intel Xeon).", "r²SCAN relaxation, 128 runs (166 atoms): 124 to 1,191 s each on 16 vCPUs (AMD EPYC, Intel Xeon).", "HSE06 single point, 4 runs (166 atoms): 526 to 824 s each on 16 vCPUs (AMD EPYC, Intel Xeon)."]}